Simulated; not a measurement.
{"formula": "MgB2", "space_group": "P6/mmm", "property": "the elastic constants, and the bulk, shear and Young's moduli", "method": {"name": "small strains, starting from the crystal as relaxed in PBE+D3", "program": "our DFT code", "run_in": "PBE+D3", "as_run": ["Our DFT code strained the relaxed crystal, in PBE+D3."], "in_general": "The cell is strained slightly along each independent direction, its atoms are relaxed, and the elastic constants are read from the stresses, in the ground state's own method and magnetic order. The moduli are Hill's means for a dense polycrystal at 0 K. They say how a perfect crystal gives at first, and nothing of when it yields or breaks. Our DFT code, VASP or ABINIT gives the forces and stresses, and our own scripts fit the constants to them. Outside our DFT code they also relax the atoms, and they correct VASP's stress for its cutoff."}, "notes": ["Our DFT code strained the relaxed crystal, in PBE+D3."], "structure": {"cell": {"a": 3.047, "c": 3.469}, "sites": [["Mg", "1a", 0, 0, 0], ["B", "2d", "1/3", "2/3", 0.5]], "relaxed_in": "PBE+D3", "starting_structure": "a measured one from the Crystallography Open Database"}, "values": {"bulk_modulus_in_GPa": 156, "shear_modulus_in_GPa": 129, "Young's_modulus_in_GPa": 303}, "notes_on_the_results": {"notes": ["Elastic constants in GPa (atoms relaxed under strains of about 2%, x along a and y in the plane of a and b): C₁₁ = 446, C₁₂ = 60.4, C₁₃ = 39.2, C₃₃ = 276, C₄₄ = 80.9.", "A polycrystal, by Hill's mean: bulk modulus 156 GPa, shear modulus 129 GPa, Young's modulus 303 GPa, Poisson's ratio 0.18."]}, "run_times": {"this_calculation": ["Our DFT code, PBE+D3 relaxation in a fixed cell for the elastic constants, 2 runs (3 atoms, 12,096 k-points, 1 step): 3 s each on 4 vCPUs (Intel Xeon).", "Our DFT code, PBE+D3 relaxation in a fixed cell for the elastic constants, 2 runs (3 atoms, 12,096 k-points, 4 steps): 17 to 32 s each on 16 vCPUs (Intel Xeon).", "Together these used 13 vCPU-minutes."]}}